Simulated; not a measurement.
{"formula": "Fe4Pt5Al", "space_group": "P4/mmm", "property": "magnetic ground state among collinear orders", "method": {"name": "r²SCAN", "program": "dft", "known_error": "On metals of V to Ni other than oxides and halides in our tests, it told rightly whether a magnet has a net moment or is an antiferromagnet in 82 of 96, made strong magnets' net moments 14% too large on average, and gave moments to 13 of 22 that have no magnetic order. Its competing phases and elements may have used any of our builds. Put on one zero, their energies agreed within 0.13 meV per atom in nine of ten, but about one magnetic run in fifty ended in another state."}, "notes": ["The moments are spins alone, and a site's is that within a sphere whose radius is about 0.4 of its atom's shortest bond.", "A label such as Fe1 counts that element's sites, in the structure's order.", "The values with spin–orbit coupling rest on a further run, with no atom moved and the spins started along c. All the others leave it out.", "Moments that are too large can reverse the polarisation's sign, as they do in iron.", "r²SCAN puts the magnetic metals Cr, Fe and Co too low in energy beside many of their compounds, so one that has been made can seem unstable, most of all where that element is among its competing phases.", "In our tests r²SCAN made most magnetic metals' net moments too large, a few by over half. A weak moment can be several times too large, and even a large one may not be real."], "caution": "Some of these results are doubtful; see the notes after them.", "structure": {"cell": {"a": 2.764, "c": 18.318}, "sites": [["Fe", "2g", 0, 0, 0.1004], ["Fe", "2g", 0, 0, 0.3007], ["Pt", "1c", 0.5, 0.5, 0], ["Pt", "2h", 0.5, 0.5, 0.201], ["Pt", "2h", 0.5, 0.5, 0.4056], ["Al", "1b", 0, 0, 0.5]], "relaxed_in": "r²SCAN", "starting_structure": "a calculated one from the Alexandria database"}, "values": {"magnetic_order": "ferromagnetic", "kind_of_order_is_decided_in_this_method": false, "net_moment_μB_per_formula_unit": 14.35, "magnetisation_T": 1.2, "site_moments_μB": {"Fe1": 3.31, "Fe2": 3.31, "Pt1": 0.42, "Pt2": 0.43, "Pt3": 0.18}, "spin_polarisation_at_fermi_level_percent": -52, "with_spin_orbit": {"sizes_of_spin_moments_μB": {"Fe": 3.3, "Pt": {"from": 0.18, "to": 0.43}}, "net_spin_moment_μB_per_formula_unit": 14.36}, "without_it_on_the_same_k_points": {"sizes_of_spin_moments_μB": {"Fe": 3.32, "Pt": {"from": 0.18, "to": 0.44}}, "net_spin_moment_μB_per_formula_unit": 14.43}, "list_of_orders": [{"order": "parallel spins", "energy_meV_per_magnetic_atom": 0}, {"order": "spins opposed in none of the Fe1–Fe1 pairs at 2.76 Å, none of the Fe1–Fe2 pairs at 3.67 Å, none of the Fe1–Fe1 pairs at 3.68 Å and all of the Fe2–Fe2 pairs at 7.31 Å", "energy_meV_per_magnetic_atom": 3.6}, {"order": "spins opposed in none of the Fe1–Fe1 pairs at 2.76 Å, none of the Fe1–Fe2 pairs at 3.67 Å, all of the Fe1–Fe1 pairs at 3.68 Å and none of the Fe2–Fe2 pairs at 7.31 Å", "energy_meV_per_magnetic_atom": 14.9}, {"order": "spins opposed in all of the Fe1–Fe1 pairs at 2.76 Å, all of the Fe1–Fe2 pairs at 3.67 Å, all of the Fe1–Fe1 pairs at 3.68 Å and none of the Fe2–Fe2 pairs at 7.31 Å", "energy_meV_per_magnetic_atom": 125}]}, "ground_state": {"method": "r²SCAN", "program": "dft", "energy_above_hull_meV_per_atom": 11}, "notes_on_the_results": {"notes": ["By their coarse meshes of k-points, the list's energies can be several meV off.", "The polarisation is averaged over about 0.1 eV, and is negative since it favours the minority spin.", "The magnetic order is undecided, since the lowest states are too close to rank with confidence. One of them has opposed spins and no net moment, and the values are for another.", "No state is clearly lower than this one, of those found from 29 collinear starts. The list's distances and energies, per Fe, are from rougher runs with fewer k-points, on the structure relaxed from parallel spins. With the two compared states relaxed and with the full k-points, the best other state lies 0.1 meV per Fe lower. That is so slight that parallel spins are shown by convention. The list leaves out further states, from +15.9 up."]}}